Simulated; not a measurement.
{"formula": "NaMgAs", "space_group": "P4/nmm", "property": "infrared spectrum", "method": {"name": "r²SCAN, from the harmonic vibrations at Γ and the Born charges", "program": "dft", "known_error": "In our tests of r²SCAN on 200 measured infrared and Raman lines of 41 crystals, half of the frequencies were within 1.6% and nine in ten within 7%, soft ones worst, but no intensity was compared with a measurement."}, "notes": ["By symmetry, the optical modes are 2A1g + B1g + 3Eg, seen in Raman spectra alone; and 2A2u + 2Eu, seen in infrared spectra alone.", "Only a few kinds of bond are examined in naming a mode's motion, so it may also stretch others.", "The lines are at their harmonic, transverse frequencies. Stability away from Γ wasn't calculated. Intensities are areas, averaged over directions and for a mole of the formula as it's written. A relative one has the largest as 100, and is null where symmetry forbids the line. Brackets give the direction of the field that is absorbed. Only the main shares of the kinetic energy are given.", "The remaining notes are on the crystal's structure and ground state.", "The gap in r²SCAN is typically 20 to 30% too narrow, by our tests."], "structure": {"origin_choice": 2, "cell": {"a": 4.393, "c": 7.111}, "sites": [["Na", "2c", 0.25, 0.25, 0.3674], ["Mg", "2a", 0.75, 0.25, 0], ["As", "2c", 0.25, 0.25, 0.7843]], "relaxed_in": "r²SCAN", "starting_structure": "a measured one from the Crystallography Open Database"}, "values": {"infrared_active_lines": 4, "strongest_line_cm-1": 235, "its_intensity_km_per_mol": 417, "total_intensity_km_per_mol": 742, "highest_polar_longitudinal_frequency_cm-1": 320, "lines": [{"frequency_cm-1": 81, "symmetry": "Eu (⊥ c)", "relative_intensity": 40, "raman_active": false, "kinetic_energy": "Na 81%, As 16%"}, {"frequency_cm-1": 113, "symmetry": "Eg", "relative_intensity": null, "raman_active": true, "kinetic_energy": "Na 95%"}, {"frequency_cm-1": 129, "symmetry": "Eg", "relative_intensity": null, "raman_active": true, "kinetic_energy": "As 92%"}, {"frequency_cm-1": 161, "symmetry": "A1g", "relative_intensity": null, "raman_active": true, "kinetic_energy": "As 69%, Na 31%"}, {"frequency_cm-1": 168, "symmetry": "A2u (∥ c)", "relative_intensity": 34, "raman_active": false, "kinetic_energy": "Na 77%, As 23%"}, {"frequency_cm-1": 182, "symmetry": "A1g", "relative_intensity": null, "raman_active": true, "kinetic_energy": "Na 69%, As 31%"}, {"frequency_cm-1": 213, "symmetry": "B1g", "relative_intensity": null, "raman_active": true, "kinetic_energy": "Mg 100%", "motion": "stretches Mg–As"}, {"frequency_cm-1": 235, "symmetry": "Eu (⊥ c)", "relative_intensity": 100, "raman_active": false, "kinetic_energy": "Mg 77%, As 23%", "motion": "stretches Mg–As"}, {"frequency_cm-1": 301, "symmetry": "Eg", "relative_intensity": null, "raman_active": true, "kinetic_energy": "Mg 96%", "motion": "stretches Mg–As"}, {"frequency_cm-1": 316, "symmetry": "A2u (∥ c)", "relative_intensity": 4, "raman_active": false, "kinetic_energy": "Mg 80%, As 15%", "motion": "stretches Mg–As"}]}, "ground_state": {"method": "r²SCAN", "program": "dft", "energy_above_hull_meV_per_atom": 0, "magnetic_order": "none"}, "notes_on_the_results": {"notes": ["The Born charges, as means over directions and each element's atoms, are 1.27 for Na, 1.36 for Mg and −2.63 for As. A line's dipole needn't follow from the mean Born charges, since their principal values run from 0.59 to 1.74 for Mg."]}, "run_times": {"this_property": ["r²SCAN DFPT Γ-point phonons, permittivity and Born charges with their ground state (6 atoms, 100 k-points, 600-point k-mesh for the density and further k-points of its own for the field's response): 73 s on 4 vCPUs (AMD EPYC)."]}}